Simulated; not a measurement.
{"formula": "LuRhZn4", "space_group": "F-43m", "property": "Bader charges", "method": {"name": "r²SCAN, with Bader's analysis of the density", "program": "our DFT code", "known_error": "In our tests on over 100 crystals, our DFT code's and VASP's mean charges of an element differed by 0.01 e in the median, and by about 0.3 e at most, in perchlorates, where our DFT code's match a calculation with all the electrons."}, "notes": ["A Bader charge is not an oxidation state: in a salt it's usually smaller, and in an alloy it also counts how the atoms share the space.", "Our own script averages the atoms' charges, and gives any maximum of the density on a bond between two like atoms of a non-metal or metalloid to those atoms.", "The remaining notes are on the crystal's structure and ground state.", "In an intermetallic compound, boride, carbide or silicide of a transition metal, the gap in r²SCAN can be too wide as well as too narrow."], "structure": {"cell": {"a": 7.101}, "sites": [["Lu", "4a", 0, 0, 0], ["Rh", "4c", 0.25, 0.25, 0.25], ["Zn", "16e", 0.6239, 0.6239, 0.6239]], "relaxed_in": "r²SCAN", "starting_structure": "a calculated one from the Alexandria database"}, "values": {"mean_charges_e": {"Lu": 1.6, "Rh": -0.92, "Zn": -0.17}, "mean_basin_volumes_Å3": {"Lu": 13.8, "Rh": 20.9, "Zn": 13.7}}, "ground_state": {"method": "r²SCAN", "program": "our DFT code", "energy_above_hull_meV_per_atom": 0, "magnetic_order": "none"}, "run_times": {"this_property": ["Our DFT code, r²SCAN single point with Bader charges (6 atoms, 432 k-points): 11 s on 4 vCPUs (Intel Xeon)."]}}